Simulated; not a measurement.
{"formula": "Sr2Al", "space_group": "I4/mmm", "property": "plasma frequency and Fermi velocity", "method": {"name": "r²SCAN", "program": "The DFT code and BoltzTraP2 26.3.1", "known_error": "In our tests on 28 metals, its plasma frequencies missed the measured ones by 13% in the median and were mostly too high, most of all in the magnets Fe and FeSn, at 1.7 and 2.6 times the measured."}, "notes": ["BoltzTraP2 interpolated the bands from 98 irreducible k-points. The sums over the Fermi surface are at 300 K, without spin–orbit coupling. The plasma frequency is Drude's, unscreened. All electrons are taken to have one mean free path λ, which isn't calculated. Correlations that make electrons heavier are left out.", "These are the figures of the magnetic order that is given, and can change much with that order."], "structure": {"cell": {"a": 3.977, "c": 14.812}, "sites": [["Sr", "4e", 0, 0, 0.3687], ["Al", "2a", 0, 0, 0]], "relaxed_in": "r²SCAN", "starting_structure": "a calculated one from the Alexandria database"}, "values": {"plasma_frequency_eV": 3.12, "rms_fermi_velocity_1e5_m_per_s": 5.88, "resistivity_times_mean_free_path_1e-16_ohm_m2": 31.6, "lowest_plasma_frequency_eV": 1.34, "highest_plasma_frequency_eV": 3.7, "resistivity_times_mean_free_path_along_best_axis_1e-16_ohm_m2": 23.2, "resistivity_times_mean_free_path_along_worst_axis_1e-16_ohm_m2": 115}, "ground_state": {"method": "r²SCAN", "program": "dft", "energy_above_hull_meV_per_atom": null, "magnetic_order": "antiferromagnetic"}, "notes_on_the_results": {"notes": ["The plasma frequency is 3.70 eV in the ab plane and 1.34 along c, with a root mean square of 3.12. On their own k-mesh, these sums have 0.42 states per eV and atom at the Fermi level.", "The resistivity times λ is 23.2 × 10⁻¹⁶ Ω m² in the ab plane and 115 along c, with a harmonic mean of 31.6.", "The remaining notes are on the crystal's structure and ground state.", "The spin density's absolute value adds up to 0.76 μB per formula unit, and the moments within atomic spheres, without their signs, to 0.16. Before it's relaxed, this state lies 4.2 meV per atom below the one without spin, and 4.1 on a finer k-mesh. DFT often gives a metal weak moments that the real one lacks, so this one's may not be real.", "The energy above the hull has no value, since the competing phases weren't searched for spins that no one atom holds, which could lower them too. Another structure of this formula, one from Alexandria in space group C2/m, lies 53 meV per atom below the crystal's state without spin."]}, "run_times": {"this_property": ["r²SCAN single point with band energies, 3 runs (6 atoms, 864 k-points, spin-polarised): from 75 s (bands at 45 k-points) to 93 s (bands at 98 k-points) on 4 vCPUs (Intel Xeon), summing to 4.1 min.", "BoltzTraP2, band interpolation and Boltzmann transport, 2 runs (6 atoms, 10 bands): 10 s (98 irreducible k-points) and 11 s (45 irreducible k-points) on 4 vCPUs (AMD EPYC).", "Together these used 18 vCPU-minutes."]}}